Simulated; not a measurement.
{"formula": "Sr3InAs3", "space_group": "Pnma", "property": "effective masses", "method": {"name": "r²SCAN+rVV10 without spin–orbit coupling or phonons, as the bare bands' conductivity masses, averaged over each edge's carriers at 300 K", "program": "The DFT code and BoltzTraP2 26.3.1", "known_error": "In our tests against HSE06 with spin–orbit coupling, r²SCAN's mean masses were 8% off for the electrons of 12 semiconductors and 13% off for the holes of nine, which were mostly too light."}, "notes": ["A carrier's mass is the harmonic mean over directions.", "The distance to the next band is the least at one k-point, among the states within 0.1 eV of the edge.", "Spin–orbit coupling on its heavy atoms can change the masses markedly."], "caution": "The crystal's structure or ground state is in some doubt; see the notes after the results.", "values": {"electron_mass_mₑ": 0.31, "electron_masses_by_direction_mₑ": {"along b": 0.14, "along a": 0.51, "along c": 2.8}, "electron_density_of_states_mass_mₑ": 0.64, "effective_density_of_conduction_states_at_300_K_per_cm3": 1.3e+19, "conduction_bottom_at": "Γ", "distance_to_the_next_conduction_band_eV": 0.0, "hole_mass_mₑ": 0.52, "hole_masses_by_direction_mₑ": {"along b": 0.26, "along c": 0.89, "along a": 1.2}, "hole_density_of_states_mass_mₑ": 0.67, "effective_density_of_valence_states_at_300_K_per_cm3": 1.4e+19, "valence_top_at": "Γ", "distance_to_the_next_valence_band_eV": 0.0}, "structure": {"cell": {"a": 13.039, "b": 4.442, "c": 14.126}, "sites": [["Sr", "4c", 0.0689, 0.25, 0.1069], ["Sr", "4c", 0.2733, 0.25, 0.2901], ["Sr", "4c", 0.3536, 0.25, 0.0014], ["In", "4c", 0.0562, 0.25, 0.7014], ["As", "4c", 0.0462, 0.25, 0.3562], ["As", "4c", 0.1008, 0.25, 0.8873], ["As", "4c", 0.2468, 0.25, 0.6253]], "relaxed_in": "r²SCAN+rVV10", "starting_structure": "a calculated one from the Alexandria database"}, "ground_state": {"method": "r²SCAN+rVV10", "program": "dft", "energy_above_hull_meV_per_atom": 0, "magnetic_order": "none"}, "notes_on_the_results": {"notes": ["The remaining notes are on the crystal's structure and ground state.", "Learned potentials relaxed some other structures of this formula and put them higher, and DFT didn't calculate them, so one may still be lower.", "At its size, the gap in r²SCAN+rVV10 is typically 20 to 40% too narrow, by our tests, and can be under half the real one."]}, "run_times": {"this_property": ["r²SCAN+rVV10 single point with band energies, 6 runs (28 atoms, 32 k-points): from 23 s (bands at 24 k-points) to 2.2 min (bands at 320 k-points) on 16 vCPUs (AMD EPYC), summing to 8.8 min.", "BoltzTraP2, band interpolation and Boltzmann transport (28 atoms, 11 bands, 469 irreducible k-points): 14 s on 4 vCPUs (AMD EPYC).", "Together these used 2.4 vCPU-hours."]}}